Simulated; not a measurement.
{"formula": "CaSc2TiO6", "space_group": "R3", "property": "point defect", "of": {"defect": "Sc on Ca's site"}, "method": {"name": "r²SCAN supercell at one k-point, searched from several starting structures in PBEsol, relaxed in VASP, given its energies by single points in our DFT code, corrected for its size, and set against HSE06's band edges", "program": "VASP 6.6.1 for the supercells' structures, with our DFT code for their energies, our DFT code for the band edges and the permittivity, and pydefect 0.10.1 for the correction", "known_error": "This sort of defect wasn't checked systematically, but donors' levels deeper than 0.1 eV were 0.4 eV from measured ones on average, and anion vacancies' 0.6 eV; formation energies were 0.5 eV off for Schottky and Frenkel pairs, nearly all in halides, and a like calculation of neutral oxygen vacancies was 0.8 eV off. All those tests but the oxygen vacancies' had VASP's energies for the supercells, and not our DFT code's. The cells weren't relaxed again in our DFT code, which would usually change the energies only slightly. A capture's relaxation and emission peak are more sensitive to that."}, "notes": ["Charges from +1 to −1 were calculated, in a supercell of 60 atoms whose images lie 9.5 Å apart. There, at one mean-value k-point, away from Γ, VASP relaxed ten defect structures with PBEsol, and then, with r²SCAN, the best at each charge that the defect held. A relaxation stops, often at its first step in the second functional, once it is predicted to gain under 4 meV more in the first or 8 meV in the second, and that gain is counted. One that runs out of steps may have up to 50 meV left. The size correction (after Kumagai and Oba) uses a static permittivity of 21 to 22 by axis.", "Only the nearest neighbours are listed, so longer bonds may be left out. In such a compound of Ti, HSE06's gap may be too wide as well as too narrow, and the levels' depths err with it. The edges' error also passes into the formation energies of charged states, and of those with a shallow or localised carrier.", "The remaining notes are on the crystal's structure and ground state.", "In a wide-gap oxide of Ti, V, Nb, Ta, Mo or W, the gap in r²SCAN is typically 0 to 15% below the measured edge of absorption, by our tests."], "caution": "Some of these results are doubtful; see the notes after them.", "structure": {"cell": {"a": 5.356, "c": 14.302}, "sites": [["Ca", "3a", 0, 0, 0], ["Sc", "3a", 0, 0, 0.2195], ["Sc", "3a", 0, 0, 0.7236], ["Ti", "3a", 0, 0, 0.5177], ["O", "9b", 0.0182, 0.3345, 0.1246], ["O", "9b", 0.0786, 0.7088, 0.2828]], "relaxed_in": "r²SCAN", "starting_structure": "a calculated one from the Alexandria database"}, "values": {"host_band_gap_eV": 5.21, "stable_charges": [1, 0], "further_charges_may_be_stable": true, "transition_levels": [{"charges": "+1/0", "above_valence_band_eV": 4.1, "below_conduction_band_eV": 1.1, "kind": "electron localised at the defect"}], "formation_energy_with_fermi_level_at_valence_band_top_eV": {"+1": -4.21, "0": -0.11}, "formation_energy_with_fermi_level_in_mid_gap_eV": -1.61, "growth_for_these_energies": {"favours_the_defect": "most", "chemical_potentials_from_elements_at_0_K_eV": {"Sc": -3.4, "Ca": -3.08}, "in_equilibrium_with": ["the phases into which the crystal would decompose, in its place", "solid Sc₂O₃ from the Materials Project", "solid CaTiO₃ from the Materials Project", "solid Ti₂O₃ from the Materials Project"]}, "opposite_growth": {"chemical_potentials_from_elements_at_0_K_eV": {"Sc": -7.99, "Ca": -5.46}, "in_equilibrium_with": ["the phases into which the crystal would decompose, in its place", "O₂ gas at 1000 K and 1 bar", "solid Sc₂O₃ from the Materials Project", "solid CaSc₂O₄ from the Materials Project"], "adds_to_formation_energy_eV": 2.22}, "unpaired_electrons": {"+1": 0, "0": 1}, "capture_of_a_carrier": {"charge_before": 0, "captures": "hole", "zero_phonon_line_eV": 4.1, "relaxation_energy_eV": 0.94, "mean_phonon_energy_meV": 71, "huang_rhys_factor": 13.3, "classical_barrier_to_nonradiative_capture_eV": 2.66, "emission_peak_if_radiative_eV": 3.16, "emission_width_at_300_K_eV": 0.65}}, "ground_state": {"method": "r²SCAN", "program": "our DFT code", "energy_above_hull_meV_per_atom": 74, "magnetic_order": "none"}, "notes_on_the_results": {"notes": ["Its formation energy is below zero at every Fermi level, so either the crystal takes up this defect in bulk, or a competing phase that would limit it isn't listed.", "Aligned by the mean electrostatic potential, HSE06's valence-band top lies 0.70 eV below r²SCAN's, and its conduction-band bottom 0.61 eV above r²SCAN's, whose gap is 3.90 eV with the supercell's settings. Unless it is said below, a deep level stays put while those edges move, so its depth changes by that edge's shift.", "The formation energies and levels are from single points in our DFT code with r²SCAN, at the same k-point, on the structures that VASP relaxed: the perfect cell's and the defect's at charges of +1 and −1, and also as the trapped electron distorts it. The elements' energies are our DFT code's too, as the chemical potentials are. The structures, the spins, the orbitals that decide which states count and the relaxation that follows a capture are VASP's. So are r²SCAN's own gap and band edges above, and the energy by which the perfect crystal traps a carrier, which therefore compares only roughly with the energies here. Any other structure's energy is VASP's, plus the two codes' difference at the nearest of those charges.", "At the level (+1/0) the electron is localised on a single Ti (one with 6 O neighbours). Its energy is taken from the orbital that it fills, in the distorted cell with that orbital empty, since r²SCAN would spread it out, and moves with the conduction-band bottom from r²SCAN to HSE06. It isn't known whether the defect can turn negative, since no starting structure put a second electron into the first one's distortion.", "At a charge of +1, it has 6 O at 2.05 to 2.32 Å, where Ca had 6 O at 2.24 to 2.49 Å. At a charge of 0 the defect has the localised electron. 85% of its orbital is on one Ti. The Ti's 6 bonds to O, of 1.92 to 2.07 Å, lengthen by between 0.00 and 0.19 Å.", "These energies put the crystal 74 meV per atom above its competing phases of other formulas, so it is taken as level with them, which narrows the chemical potentials' range or fixes them.", "At a charge of 0 the defect can capture a hole from the valence-band top, which frees 4.10 eV. The atoms then move, by 1.2 amu^½ Å in mass-weighted distance, and give 0.94 eV to phonons, so the emission peaks at 3.16 eV. Of that relaxation, 0.34 eV is the correction for the cell's size, mostly for the ions' polarisation beyond it. The motion and its forces are only those within the cell. By the forces that set off that motion, the phonons' mean energy is 71 meV, and so the Huang–Rhys factor is 13. That makes the band 0.61 eV wide at half its height in the cold, and 0.65 eV at 300 K. The two states' parabolas cross 2.7 eV up, which is the classical barrier to capture without light. Any error in HSE06's gap passes into these energies. Stiff modes rule the phonons' mean energy, so the Huang–Rhys factor is a lower bound. The hole is taken from its band's edge, though by this method it first traps itself in this crystal, by 0.67 eV, which would lower the zero-phonon line by as much. In our tests in GaN, this method's emission peaks were 0.15 to 0.9 eV too low.", "Where Sc has a partly filled d or f shell, its levels are less sure, since r²SCAN misplaces such a shell. At a charge of −1 the extra electrons spread widely from each of the search's usual starting structures that settled in PBEsol, whose conduction band lies too low. A DX centre isn't ruled out.", "These further numbers aren't settled. A state at a charge of 0 isn't counted, since some of the charge is in a band. If it is counted, then by r²SCAN's own states, at +1, 0 and −1, without the trapped one, (+1/0) lies 0.17 eV below the conduction-band bottom. A carrier in a wide orbital is counted from its band edge there, and moves with it from r²SCAN to HSE06. The energy of so spread an electron depends on the cell. At its one k-point, the perfect crystal's lowest empty level lies 0.02 eV above the conduction-band bottom.", "By this method an electron also traps itself in the perfect crystal, by 0.83 eV, so no more than the rest of its depth binds it to the defect.", "O₂ is taken as no richer than at 1000 K and 1 bar, and all else is at 0 K. With the Fermi level less than 4.21 eV above the valence-band top its energy is below zero, so it would form until it had pushed the Fermi level back. No growth is in equilibrium with so unstable a crystal. Its own atoms' chemical potentials are on average 0.07 eV higher than those that are used, and one element's may be many times that, which would shift the formation energies, but not the levels."]}, "run_times": {"this_property": ["Our DFT code, r²SCAN single point (10 atoms, 98 k-points): 8 s on 4 vCPUs (Intel Xeon).", "Our DFT code, HSE06 single point with band energies (10 atoms, 50 k-points, bands at 3 k-points): 33 s on 16 vCPUs (AMD EPYC).", "Our DFT code, r²SCAN single point with band energies (10 atoms, 196 k-points, bands at 4 k-points): 16 s on 4 vCPUs (AMD EPYC).", "Our DFT code, r²SCAN DFPT Γ-point phonons, permittivity and Born charges with their ground state (10 atoms, 98 k-points, further k-points of its own for the field's response): 20 s on 16 vCPUs (AMD EPYC).", "pydefect, finite-size charge corrections, 19 runs: 2 to 3 s each on 4 vCPUs (AMD EPYC), summing to 40 s.", "Our DFT code, r²SCAN single point, 4 runs (60 atoms, 1 k-point): from 12 s to 21 s (charged cell) on 4 vCPUs (Intel Xeon), summing to 65 s.", "Our DFT code, r²SCAN single point with band energies (10 atoms, 196 k-points, bands at 16 k-points): 13 s on 4 vCPUs (Intel Xeon).", "Its runs, timed or not, include those on the perfect crystal, and any on an element, but not those behind its hull of competing phases."]}}